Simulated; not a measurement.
{"formula": "Ba2Pd6BiAs", "space_group": "R-3m", "property": "orbital make-up of the electronic states", "method": {"name": "r²SCAN, with Löwdin's projections of the states", "program": "our DFT code", "known_error": "In our tests on 61 crystals, our DFT code and VASP agreed within 0.05 eV on a centre and 1 point on a share nine times in ten, but another choice of orbitals often changes a share by 10 to 60% of itself, and typically moves a centre by 0.1 eV, or by 0.3 for an early metal's d and 0.7 for a metal's p."}, "notes": ["Our DFT code projects the states on free atoms' orbitals, made orthogonal by Löwdin's method, and our own script averages over energy, so counts and shares are approximate.", "A shell's centre is the mean energy of the middle 80% of its filled states, over all its element's atoms, and its marks are the means around their 10% and 90% points. Its count includes its share of the bonds, so a formally empty shell has one too.", "Energies are from the Fermi level, and states are counted down to −12 eV, or −17 for Ba 5p, Bi 6s, Bi 6p, As 4s and As 4p. A shell may have gaps between its marks, so its centre is a mean and needn't be a level. Weight in a distant band can pull a mark far out, and the centre too.", "Densities of states are of both spins, and are converged to about 5%, except beside narrow peaks and in dips. Those at the Fermi level are averaged over about 0.1 eV, so beside a steep edge they take in its tail.", "The rest of the states lies in shells that aren't named, such as most elements' outer s, or in no orbital, as between the atoms. Most metals' empty p shells aren't projected on, so their neighbours' counts and shares take in part of that weight.", "The empty d shell of Ba is projected on for the shares, and not for the counts.", "The d shell of Ba is wide enough to take in part of the neighbours' states, so its weight at the Fermi level can be too high.", "These states are calculated without spin–orbit coupling, which would split Ba 5p and Bi 6p."], "values": {"filled_shells": {"Ba 5p": {"electrons_per_atom": 6.0, "centre_eV": -13.9, "lower_mark_eV": -14.0, "upper_mark_eV": -13.7}, "Pd 4d": {"electrons_per_atom": 9.4, "centre_eV": -2.74, "lower_mark_eV": -4.3, "upper_mark_eV": -1.5}, "Bi 6s": {"electrons_per_atom": 1.6, "centre_eV": -11.72, "lower_mark_eV": -12.0, "upper_mark_eV": -8.9}, "Bi 6p": {"electrons_per_atom": 3.7, "centre_eV": -3.22, "lower_mark_eV": -5.4, "upper_mark_eV": -0.4}, "As 4s": {"electrons_per_atom": 1.5, "centre_eV": -12.25, "lower_mark_eV": -12.5, "upper_mark_eV": -8.1}, "As 4p": {"electrons_per_atom": 3.7, "centre_eV": -4.13, "lower_mark_eV": -6.1, "upper_mark_eV": -0.7}}, "states_at_the_fermi_level_per_eV_per_atom": 0.53, "mean_states_per_eV_per_atom_in_ranges_from_the_fermi_level": {"−1.5 to 0 eV": 0.47, "−0.3 to 0 eV": 0.51, "0 to 0.3 eV": 0.34, "0 to 1.5 eV": 0.36}, "shares_at_the_fermi_level_percent": {"Pd 4d": 42, "Bi 6p": 19, "Ba 5d": 13, "As 4p": 7, "As 4s": 1, "Bi 6s": 1, "the rest": 16}, "states_at_the_fermi_level_per_eV_per_atom_of_its_element": {"Ba 5d": 0.36, "Pd 4d": 0.37, "Bi 6s": 0.046, "Bi 6p": 1.01, "As 4s": 0.067, "As 4p": 0.39}}, "structure": {"cell": {"a": 6.729, "c": 18.097}, "sites": [["Ba", "6c", 0, 0, 0.2787], ["Pd", "18h", 0.1404, 0.8596, 0.1179], ["Bi", "3a", 0, 0, 0], ["As", "3b", 0, 0, 0.5]], "relaxed_in": "r²SCAN", "starting_structure": "a calculated one from the Alexandria database"}, "ground_state": {"method": "r²SCAN", "program": "our DFT code", "energy_above_hull_meV_per_atom": 62, "magnetic_order": "none"}, "notes_on_the_results": {"notes": ["Within 1.5 eV of the Fermi level the density of states, per eV and atom and averaged over about 0.1 eV, is highest (1.14) at the lower end of that range. Within 1.5 eV of the Fermi level it is lowest (0.26) at +0.25 eV."]}, "run_times": {"this_property": ["Our DFT code, r²SCAN single point with density of states, 2 runs (10 atoms, 7×7×7 k-mesh, 12×12×12 k-mesh for the density of states): 26 to 29 s each on 16 vCPUs (AMD EPYC).", "Of these, the runs added for the analysis of the shells (methods run: r²SCAN) used 7.7 vCPU-minutes.", "Of these, the runs added for the analysis of the Fermi level (methods run: r²SCAN) used 6.9 vCPU-minutes.", "A calculation may also rest on runs that weren't added for it."]}}